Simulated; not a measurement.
{"material": "amorphous Ta₀.₉La₀.₁O₂.₄ on Si", "family": "amorphous insulators on silicon, germanium and other cubic channels", "design": {"channel": "Si", "host": "Ta", "guest": "La", "share": 0.1, "nitrogen": 0}, "what": "one periodic stack of amorphous Ta₀.₉La₀.₁O₂.₄ and Si(001), with two interfaces", "formula": "La3Ta27O88Si88", "method": "A stack is periodic, with two abrupt interfaces on Si(001), and has no native oxide, interlayer, hydrogen or fixed charge. The insulator has just enough extra anions to take the electrons of the faces' cut bonds. The insulator was melted and quenched between the faces by the learned potential PET-MAD, with every mass set to 25 u, under restraints that keep the channel whole, its back bonds free of anions, the anions apart and the film unpolarised. Then r²SCAN relaxed it for up to about eight steps at one k-point, with the channel's inner planes held, and lined up the two sides by the potentials at their atoms. The insulator's edges are medians over 6 cells of the glass alone, which PET-MAD quenched and r²SCAN relaxed. They are from PBE0 with 1/ε∞ of exact exchange, in one snapshot of PET-MAD's zero-point and 300 K vibrations. The channel's edges are HSE06's at r²SCAN's lattice, with the valence edge raised as spin–orbit coupling raises r²SCAN's. The code is our DFT code, but for the channel's lattice and spin–orbit shift and the glass's ε∞, which are VASP's.", "check_against_measurements": {"summary": "This method failed its check, against internal photoemission from one group on 12 channels and photoemission from seven groups on silicon. Between channels, a change in the insulator's conduction edge over the channel's valence edge was 0.68 eV off (root mean square), where 0.5 was allowed and predicting no change gives 0.70. A change of insulator was 0.69 eV off for electrons, against 0.64, and 0.87 for holes, against 0.92. Without silica, both were about twice as far off as predicting no change. Against internal photoemission, the conduction edges of insulators other than silica lay 0.5 eV too low on silicon, on average, and 0.5 eV too high on germanium. Barriers for holes were 0.7 eV too high on average, and Al₂O₃'s and HfO₂'s on silicon 0.9 to 2.3 eV too high. Nine of the alloy channels weren't compared, SiGe among them. The channel's gap, which the barrier for electrons subtracts, is unchecked, as are the density, the permittivity and the bonds.", "properties": {}}, "caveats": ["The potential feels no long-range field, and it sets where the ions near the interface end up, and so the interface's dipole. Melting eight pairs again in r²SCAN moved their mean barriers by up to 0.7 eV, and the standard errors leave that out.", "A stack has a gap if r²SCAN gives it over 0.3 eV at its one k-point. The others are averaged in, and the mean is unsound if they are the majority.", "By our own rule, a cell is partly crystallised if its cations' strongest Bragg peak is over half a perfect crystal's. Glassy ones have 0.15 to 0.4 of it, and some lie between.", "The hybrid's gaps of these glasses can miss those of real films by about 2 eV either way. Silica's is 9.9 eV against a measured 8.9 (Afanas'ev and Stesmans, 2000)."], "against_photoemission": "This very pair wasn't compared. In the check's Ta₂O₅ on Si, the barrier for holes is 0.53 eV above one group's measured value. This design may miss by another amount.", "this_stack": {"electron_barrier_ev": 0.888, "hole_barrier_ev": 3.568, "r2scan_gap_at_one_k_point_ev": 1.014}, "mean_of_all_stacks": {"electron_barrier_ev": 0.774, "hole_barrier_ev": 3.682, "percent_with_a_gap": 90.0}, "partly_crystallised": false, "strongest_bragg_peak_of_the_cations": 0.325, "mean_atom_of_the_channel_faces": {"bonds_to_insulator_anions": 2.062, "bonds_to_insulator_cations": 0.0, "bonds_along_the_face": 0.0, "share_with_under_four_bonds": 0.0}, "largest_force_left_ev_angstrom": 0.3, "quench_ps": 13.8, "structure_from_learned_potential": {"lattice_angstrom": [[10.88, 0.0, 0.0], [0.0, 10.88, 0.0], [0.0, 0.0, 32.594]], "sites_fractional": [["Si", 0.975, 0.9846, 0.4157], ["Si", 0.2582, 0.2845, 0.4166], ["Si", 0.9769, 0.4763, 0.4094], ["Si", 0.2807, 0.7731, 0.419], ["Si", 0.4828, 0.9876, 0.4235], ["Si", 0.7795, 0.2598, 0.4165], ["Si", 0.4713, 0.4861, 0.4205], ["Si", 0.7695, 0.7731, 0.4197], ["Si", 0.1248, 0.3778, 0.3697], ["Si", 0.3692, 0.1251, 0.3803], ["Si", 0.128, 0.8758, 0.379], ["Si", 0.3775, 0.6281, 0.3757], ["Si", 0.6225, 0.3731, 0.3816], ["Si", 0.8734, 0.121, 0.3716], ["Si", 0.6201, 0.8778, 0.3785], ["Si", 0.8679, 0.6291, 0.3757], ["Si", 0.0001, 0.247, 0.3316], ["Si", 0.2486, 0.0025, 0.3356], ["Si", 0.0022, 0.7507, 0.3354], ["Si", 0.2529, 0.5062, 0.3324], ["Si", 0.4986, 0.2484, 0.3371], ["Si", 0.744, 0.9958, 0.3335], ["Si", 0.504, 0.7508, 0.3344], ["Si", 0.744, 0.4977, 0.3357], ["Si", 0.125, 0.125, 0.2921], ["Si", 0.375, 0.375, 0.2921], ["Si", 0.125, 0.625, 0.2921], ["Si", 0.375, 0.875, 0.2921], ["Si", 0.625, 0.125, 0.2921], ["Si", 0.875, 0.375, 0.2921], ["Si", 0.625, 0.625, 0.2921], ["Si", 0.875, 0.875, 0.2921], ["Si", 0.0, 0.0, 0.2503], ["Si", 0.25, 0.25, 0.2503], ["Si", 0.0, 0.5, 0.2503], ["Si", 0.25, 0.75, 0.2503], ["Si", 0.5, 0.0, 0.2503], ["Si", 0.75, 0.25, 0.2503], ["Si", 0.5, 0.5, 0.2503], ["Si", 0.75, 0.75, 0.2503], ["Si", 0.125, 0.375, 0.2086], ["Si", 0.375, 0.125, 0.2086], ["Si", 0.125, 0.875, 0.2086], ["Si", 0.375, 0.625, 0.2086], ["Si", 0.625, 0.375, 0.2086], ["Si", 0.875, 0.125, 0.2086], ["Si", 0.625, 0.875, 0.2086], ["Si", 0.875, 0.625, 0.2086], ["Si", 0.0, 0.25, 0.1669], ["Si", 0.25, 0.0, 0.1669], ["Si", 0.0, 0.75, 0.1669], ["Si", 0.25, 0.5, 0.1669], ["Si", 0.5, 0.25, 0.1669], ["Si", 0.75, 0.0, 0.1669], ["Si", 0.5, 0.75, 0.1669], ["Si", 0.75, 0.5, 0.1669], ["Si", 0.125, 0.125, 0.1252], ["Si", 0.375, 0.375, 0.1252], ["Si", 0.125, 0.625, 0.1252], ["Si", 0.375, 0.875, 0.1252], ["Si", 0.625, 0.125, 0.1252], ["Si", 0.875, 0.375, 0.1252], ["Si", 0.625, 0.625, 0.1252], ["Si", 0.875, 0.875, 0.1252], ["Si", 0.9956, 0.0034, 0.0831], ["Si", 0.2497, 0.2493, 0.0835], ["Si", 0.9946, 0.5045, 0.0854], ["Si", 0.253, 0.7486, 0.083], ["Si", 0.5054, 0.9909, 0.0853], ["Si", 0.7502, 0.2492, 0.0836], ["Si", 0.4943, 0.5043, 0.0816], ["Si", 0.7442, 0.7516, 0.0806], ["Si", 0.1202, 0.3817, 0.0454], ["Si", 0.3793, 0.1132, 0.0469], ["Si", 0.1244, 0.8787, 0.0441], ["Si", 0.3752, 0.6317, 0.037], ["Si", 0.6215, 0.3722, 0.043], ["Si", 0.8708, 0.1246, 0.0395], ["Si", 0.6096, 0.869, 0.0363], ["Si", 0.8702, 0.6218, 0.0409], ["Si", 0.9779, 0.282, 0.0034], ["Si", 0.2649, 0.9899, 0.0022], ["Si", 0.0209, 0.7315, 0.0046], ["Si", 0.2204, 0.5181, 0.0001], ["Si", 0.5141, 0.2216, 0.0057], ["Si", 0.7181, 0.02, 0.9996], ["Si", 0.4658, 0.7912, 0.9818], ["Si", 0.7611, 0.4754, 0.0006], ["O", 0.928, 0.4448, 0.5261], ["O", 0.221, 0.8272, 0.6358], ["O", 0.0199, 0.2262, 0.5167], ["O", 0.0428, 0.5085, 0.4533], ["O", 0.5378, 0.7052, 0.8782], ["O", 0.0893, 0.5933, 0.8743], ["O", 0.7924, 0.2201, 0.5442], ["Ta", 0.2624, 0.2574, 0.943], ["O", 0.6185, 0.1278, 0.9864], ["Ta", 0.7792, 0.3895, 0.5469], ["O", 0.554, 0.0495, 0.4589], ["O", 0.9776, 0.8083, 0.9653], ["Ta", 0.8562, 0.9988, 0.9085], ["O", 0.5147, 0.9476, 0.8503], ["O", 0.2422, 0.4281, 0.9594], ["O", 0.869, 0.3758, 0.9872], ["O", 0.9678, 0.1589, 0.7352], ["Ta", 0.8991, 0.6054, 0.8662], ["O", 0.4133, 0.6342, 0.6254], ["Ta", 0.5884, 0.5749, 0.9141], ["O", 0.7799, 0.1926, 0.4619], ["O", 0.5859, 0.1909, 0.8505], ["O", 0.5094, 0.4359, 0.8936], ["La", 0.1902, 0.0959, 0.8461], ["O", 0.5257, 0.3952, 0.65], ["Ta", 0.4905, 0.6961, 0.6889], ["O", 0.4943, 0.5495, 0.4651], ["O", 0.3722, 0.6497, 0.797], ["O", 0.3624, 0.637, 0.5367], ["O", 0.2803, 0.9338, 0.8831], ["O", 0.1597, 0.6186, 0.5831], ["Ta", 0.396, 0.4922, 0.7765], ["O", 0.2371, 0.0936, 0.9653], ["O", 0.5092, 0.0547, 0.7775], ["O", 0.7587, 0.9959, 0.8626], ["O", 0.7498, 0.1535, 0.7918], ["O", 0.9191, 0.9067, 0.7333], ["O", 0.019, 0.7245, 0.5066], ["O", 0.1231, 0.6287, 0.985], ["O", 0.0538, 0.2563, 0.96], ["O", 0.9955, 0.0589, 0.4585], ["O", 0.3681, 0.3802, 0.4289], ["Ta", 0.9738, 0.2782, 0.903], ["O", 0.4825, 0.5332, 0.7241], ["O", 0.7023, 0.3891, 0.7201], ["O", 0.623, 0.6288, 0.6585], ["O", 0.7839, 0.6905, 0.7277], ["O", 0.9151, 0.7692, 0.8832], ["La", 0.8736, 0.5106, 0.7448], ["O", 0.0251, 0.9982, 0.8998], ["O", 0.8448, 0.1669, 0.9214], ["O", 0.925, 0.4347, 0.8942], ["O", 0.8819, 0.5989, 0.8114], ["O", 0.397, 0.3227, 0.7411], ["Ta", 0.0746, 0.3852, 0.4938], ["Ta", 0.5067, 0.5452, 0.5247], ["O", 0.38, 0.8769, 0.4329], ["O", 0.8827, 0.3678, 0.4256], ["Ta", 0.2824, 0.7193, 0.5944], ["Ta", 0.8879, 0.1255, 0.501], ["O", 0.3069, 0.7046, 0.8816], ["Ta", 0.2649, 0.8941, 0.6873], ["O", 0.4178, 0.2706, 0.9713], ["O", 0.3255, 0.8605, 0.9834], ["O", 0.7457, 0.7282, 0.4677], ["O", 0.5211, 0.4101, 0.8071], ["O", 0.857, 0.965, 0.5212], ["O", 0.1481, 0.2644, 0.8933], ["Ta", 0.9157, 0.1903, 0.7922], ["O", 0.2222, 0.0948, 0.7634], ["O", 0.5933, 0.637, 0.5634], ["O", 0.2321, 0.8135, 0.5463], ["O", 0.9409, 0.3534, 0.7867], ["O", 0.5452, 0.0781, 0.626], ["O", 0.8805, 0.8734, 0.4306], ["O", 0.5427, 0.1804, 0.7068], ["O", 0.5669, 0.7836, 0.7284], ["O", 0.4896, 0.6613, 0.9563], ["O", 0.3635, 0.229, 0.8957], ["Ta", 0.1774, 0.6681, 0.7455], ["O", 0.8109, 0.7247, 0.5551], ["O", 0.7084, 0.901, 0.7879], ["O", 0.6967, 0.9536, 0.6894], ["O", 0.6606, 0.4409, 0.5114], ["O", 0.9639, 0.2028, 0.8505], ["Ta", 0.383, 0.1496, 0.7553], ["O", 0.447, 0.8616, 0.6644], ["Ta", 0.0563, 0.0108, 0.7395], ["Ta", 0.1829, 0.6722, 0.5152], ["O", 0.6912, 0.5223, 0.9599], ["O", 0.3696, 0.0336, 0.7049], ["O", 0.7353, 0.5788, 0.8833], ["O", 0.1344, 0.0096, 0.6852], ["O", 0.2317, 0.5017, 0.7529], ["Ta", 0.2335, 0.6062, 0.8422], ["O", 0.1804, 0.8573, 0.7402], ["O", 0.3097, 0.7107, 0.704], ["O", 0.1733, 0.2841, 0.4584], ["O", 0.2352, 0.7067, 0.4618], ["O", 0.4773, 0.4366, 0.5683], ["Ta", 0.8573, 0.7907, 0.5099], ["O", 0.302, 0.449, 0.8333], ["O", 0.7717, 0.9567, 0.9572], ["O", 0.0247, 0.0377, 0.7991], ["O", 0.7278, 0.4491, 0.5989], ["O", 0.5009, 0.8835, 0.9389], ["O", 0.1861, 0.4863, 0.5183], ["La", 0.1132, 0.8002, 0.9137], ["Ta", 0.5713, 0.5296, 0.6114], ["Ta", 0.639, 0.0344, 0.8187], ["O", 0.0388, 0.6342, 0.7194], ["Ta", 0.7498, 0.8502, 0.7342], ["O", 0.3603, 0.2113, 0.8132], ["Ta", 0.5481, 0.3579, 0.7043], ["Ta", 0.4645, 0.3052, 0.8526], ["O", 0.1364, 0.6912, 0.8024], ["Ta", 0.5407, 0.0219, 0.6751], ["Ta", 0.4368, 0.8471, 0.8875]]}, "structure_after_r2scan": {"lattice_angstrom": [[10.88, 0.0, 0.0], [0.0, 10.88, 0.0], [0.0, 0.0, 32.594]], "sites_fractional": [["Si", 0.9729, 0.9818, 0.4142], ["Si", 0.2571, 0.2867, 0.416], ["Si", 0.9906, 0.4861, 0.409], ["Si", 0.2853, 0.7772, 0.4175], ["Si", 0.4895, 0.9871, 0.422], ["Si", 0.7937, 0.2683, 0.4171], ["Si", 0.4717, 0.4859, 0.4196], ["Si", 0.7656, 0.7726, 0.4159], ["Si", 0.1284, 0.3808, 0.3684], ["Si", 0.3707, 0.127, 0.3816], ["Si", 0.1294, 0.8766, 0.3787], ["Si", 0.3795, 0.6291, 0.3752], ["Si", 0.6292, 0.3756, 0.383], ["Si", 0.8752, 0.1242, 0.3716], ["Si", 0.6194, 0.8791, 0.3763], ["Si", 0.8699, 0.6285, 0.3751], ["Si", 0.0017, 0.249, 0.3313], ["Si", 0.2512, 0.0048, 0.3357], ["Si", 0.0036, 0.7515, 0.3349], ["Si", 0.2558, 0.5082, 0.3315], ["Si", 0.5003, 0.2497, 0.3378], ["Si", 0.7457, 0.9978, 0.3329], ["Si", 0.5046, 0.751, 0.3331], ["Si", 0.7459, 0.4976, 0.3352], ["Si", 0.125, 0.125, 0.2921], ["Si", 0.375, 0.375, 0.2921], ["Si", 0.125, 0.625, 0.2921], ["Si", 0.375, 0.875, 0.2921], ["Si", 0.625, 0.125, 0.2921], ["Si", 0.875, 0.375, 0.2921], ["Si", 0.625, 0.625, 0.2921], ["Si", 0.875, 0.875, 0.2921], ["Si", 0.0, 0.0, 0.2503], ["Si", 0.25, 0.25, 0.2503], ["Si", 0.0, 0.5, 0.2503], ["Si", 0.25, 0.75, 0.2503], ["Si", 0.5, 0.0, 0.2503], ["Si", 0.75, 0.25, 0.2503], ["Si", 0.5, 0.5, 0.2503], ["Si", 0.75, 0.75, 0.2503], ["Si", 0.125, 0.375, 0.2086], ["Si", 0.375, 0.125, 0.2086], ["Si", 0.125, 0.875, 0.2086], ["Si", 0.375, 0.625, 0.2086], ["Si", 0.625, 0.375, 0.2086], ["Si", 0.875, 0.125, 0.2086], ["Si", 0.625, 0.875, 0.2086], ["Si", 0.875, 0.625, 0.2086], ["Si", 0.0, 0.25, 0.1669], ["Si", 0.25, 0.0, 0.1669], ["Si", 0.0, 0.75, 0.1669], ["Si", 0.25, 0.5, 0.1669], ["Si", 0.5, 0.25, 0.1669], ["Si", 0.75, 0.0, 0.1669], ["Si", 0.5, 0.75, 0.1669], ["Si", 0.75, 0.5, 0.1669], ["Si", 0.125, 0.125, 0.1252], ["Si", 0.375, 0.375, 0.1252], ["Si", 0.125, 0.625, 0.1252], ["Si", 0.375, 0.875, 0.1252], ["Si", 0.625, 0.125, 0.1252], ["Si", 0.875, 0.375, 0.1252], ["Si", 0.625, 0.625, 0.1252], ["Si", 0.875, 0.875, 0.1252], ["Si", 0.9967, 0.0036, 0.0829], ["Si", 0.2507, 0.2497, 0.0832], ["Si", 0.9951, 0.5064, 0.0851], ["Si", 0.2538, 0.7486, 0.0824], ["Si", 0.5078, 0.9892, 0.0854], ["Si", 0.7533, 0.2464, 0.0841], ["Si", 0.4947, 0.5045, 0.0814], ["Si", 0.7449, 0.7527, 0.0808], ["Si", 0.1218, 0.3849, 0.0449], ["Si", 0.3851, 0.1152, 0.0474], ["Si", 0.1279, 0.8825, 0.0434], ["Si", 0.3769, 0.6329, 0.0352], ["Si", 0.6252, 0.3711, 0.0448], ["Si", 0.8746, 0.1256, 0.0383], ["Si", 0.6153, 0.8709, 0.0357], ["Si", 0.8732, 0.6276, 0.0402], ["Si", 0.9797, 0.2865, 0.0033], ["Si", 0.2735, 0.9913, 0.0026], ["Si", 0.0208, 0.7425, 0.0027], ["Si", 0.2192, 0.5219, 0.9995], ["Si", 0.5241, 0.2205, 0.0061], ["Si", 0.7244, 0.0198, 0.9985], ["Si", 0.4681, 0.7835, 0.9838], ["Si", 0.7638, 0.4759, 0.0035], ["O", 0.8893, 0.4291, 0.5134], ["O", 0.2502, 0.8153, 0.6338], ["O", 0.0103, 0.2173, 0.5161], ["O", 0.0626, 0.5203, 0.4522], ["O", 0.5713, 0.6968, 0.8767], ["O", 0.1092, 0.5919, 0.8753], ["O", 0.7826, 0.1967, 0.5444], ["Ta", 0.2754, 0.2608, 0.9446], ["O", 0.6255, 0.1282, 0.9848], ["Ta", 0.7537, 0.3627, 0.5398], ["O", 0.5702, 0.0368, 0.4575], ["O", 0.9871, 0.8254, 0.962], ["Ta", 0.8962, 0.9353, 0.914], ["O", 0.543, 0.9372, 0.8541], ["O", 0.2486, 0.4337, 0.9586], ["O", 0.8699, 0.3794, 0.9862], ["O", 0.0062, 0.1401, 0.7358], ["Ta", 0.9155, 0.5875, 0.8718], ["O", 0.426, 0.6182, 0.6229], ["Ta", 0.596, 0.5679, 0.916], ["O", 0.7818, 0.1999, 0.4622], ["O", 0.6178, 0.176, 0.8536], ["O", 0.5285, 0.4269, 0.8934], ["La", 0.2193, 0.0778, 0.8504], ["O", 0.5449, 0.3791, 0.6507], ["Ta", 0.5205, 0.6797, 0.6897], ["O", 0.4913, 0.5521, 0.4644], ["O", 0.3796, 0.6338, 0.7914], ["O", 0.3329, 0.6005, 0.5364], ["O", 0.3098, 0.9178, 0.8871], ["O", 0.1657, 0.5741, 0.6102], ["Ta", 0.417, 0.4719, 0.7763], ["O", 0.2479, 0.0977, 0.9663], ["O", 0.5472, 0.0395, 0.7809], ["O", 0.7916, 0.9656, 0.8674], ["O", 0.7864, 0.1324, 0.796], ["O", 0.9495, 0.8946, 0.7349], ["O", 0.0022, 0.7152, 0.4983], ["O", 0.1235, 0.6369, 0.9824], ["O", 0.0632, 0.2614, 0.9611], ["O", 0.9922, 0.054, 0.4576], ["O", 0.3677, 0.381, 0.4297], ["Ta", 0.9908, 0.2532, 0.9037], ["O", 0.5125, 0.5156, 0.7253], ["O", 0.7314, 0.3763, 0.7195], ["O", 0.6383, 0.6118, 0.6549], ["O", 0.8165, 0.6796, 0.7295], ["O", 0.9269, 0.7576, 0.8897], ["La", 0.8972, 0.4982, 0.749], ["O", 0.0622, 0.9656, 0.899], ["O", 0.8895, 0.124, 0.9201], ["O", 0.9404, 0.4128, 0.892], ["O", 0.8914, 0.5808, 0.8178], ["O", 0.4336, 0.3023, 0.7434], ["Ta", 0.0495, 0.3726, 0.4893], ["Ta", 0.4868, 0.5201, 0.523], ["O", 0.3835, 0.8794, 0.4325], ["O", 0.9096, 0.367, 0.43], ["Ta", 0.2738, 0.6787, 0.5953], ["Ta", 0.8811, 0.1126, 0.5], ["O", 0.3337, 0.6954, 0.8743], ["Ta", 0.2956, 0.8743, 0.6852], ["O", 0.4299, 0.2767, 0.972], ["O", 0.3296, 0.8628, 0.9807], ["O", 0.7341, 0.7233, 0.4628], ["O", 0.5407, 0.3992, 0.81], ["O", 0.8482, 0.9523, 0.5192], ["O", 0.167, 0.2453, 0.8956], ["Ta", 0.9514, 0.1722, 0.7927], ["O", 0.2625, 0.0633, 0.7657], ["O", 0.5813, 0.6144, 0.5562], ["O", 0.1852, 0.7615, 0.5494], ["O", 0.9715, 0.3362, 0.7859], ["O", 0.5768, 0.0634, 0.6268], ["O", 0.875, 0.8729, 0.4283], ["O", 0.5741, 0.1631, 0.7076], ["O", 0.5988, 0.7663, 0.7289], ["O", 0.4724, 0.6653, 0.9489], ["O", 0.3829, 0.2255, 0.8971], ["Ta", 0.2032, 0.639, 0.7412], ["O", 0.7974, 0.7089, 0.5508], ["O", 0.7373, 0.8853, 0.7902], ["O", 0.728, 0.9391, 0.6911], ["O", 0.6164, 0.3932, 0.5087], ["O", 0.0023, 0.1838, 0.8494], ["Ta", 0.4219, 0.1255, 0.7571], ["O", 0.4788, 0.8432, 0.6644], ["Ta", 0.0938, 0.9924, 0.7408], ["Ta", 0.161, 0.6496, 0.5068], ["O", 0.6789, 0.5302, 0.9665], ["O", 0.4054, 0.0114, 0.7061], ["O", 0.756, 0.5668, 0.8924], ["O", 0.173, 0.9981, 0.6867], ["O", 0.2613, 0.4733, 0.7469], ["Ta", 0.2476, 0.5929, 0.8393], ["O", 0.2026, 0.8289, 0.7362], ["O", 0.3398, 0.6902, 0.7017], ["O", 0.1683, 0.2825, 0.4572], ["O", 0.2398, 0.7088, 0.4604], ["O", 0.4654, 0.4183, 0.5716], ["Ta", 0.842, 0.7803, 0.5062], ["O", 0.3133, 0.4359, 0.8306], ["O", 0.7794, 0.9491, 0.958], ["O", 0.0608, 0.0186, 0.7996], ["O", 0.7227, 0.4345, 0.591], ["O", 0.5229, 0.8795, 0.9426], ["O", 0.1397, 0.4741, 0.5231], ["La", 0.1593, 0.7821, 0.9177], ["Ta", 0.5678, 0.5097, 0.6088], ["Ta", 0.6792, 0.0151, 0.826], ["O", 0.0652, 0.6001, 0.7153], ["Ta", 0.7815, 0.8391, 0.7365], ["O", 0.3923, 0.1949, 0.8149], ["Ta", 0.5768, 0.342, 0.7047], ["Ta", 0.4915, 0.2863, 0.8547], ["O", 0.144, 0.6549, 0.7966], ["Ta", 0.5722, 0.0049, 0.6756], ["Ta", 0.4678, 0.8324, 0.8911]]}, "definitions": "The barrier for holes is the channel's valence edge less the insulator's, and that for electrons is the insulator's conduction edge less the channel's. By our own rule, the glass's valence edge passes over one filled level for every 20 anions, which in oxides usually puts it 0.2 to 0.7 eV under the highest, and with nitrogen can put it further. Its conduction edge passes over up to as many empty levels that are spread over fewer than ten atoms.", "run_times": ["r²SCAN and HSE06 on the channel's crystal in our DFT code (8 atoms): 26 s on 16 vCPUs (Intel Xeon).", "melt, quench and vibrations of the glass with PET-MAD, 6 runs (102 atoms): 1,970 to 2,643 s each on 4 vCPUs (AMD EPYC).", "r²SCAN relaxation of the glass in our DFT code, 6 runs (102 atoms): 142 to 890 s each on 16 vCPUs (AMD EPYC, Intel Xeon).", "levels of the glass in our DFT code, once with HSE06 and twice with dielectric-dependent PBE0, 6 runs (102 atoms): 246 to 553 s each on 16 vCPUs (AMD EPYC).", "melt and quench of the insulator on the channel with PET-MAD, 10 runs (206 atoms): 891 to 1,404 s each on 16 vCPUs (AMD EPYC).", "r²SCAN relaxation of the stack in our DFT code, 10 runs (206 atoms): 92 to 307 s each on 16 vCPUs (AMD EPYC, Intel Xeon)."]}